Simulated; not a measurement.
{"formula": "MgCuAg14", "space_group": "Amm2", "property": "Bader charges", "method": {"name": "r²SCAN, with Bader's analysis of the density", "program": "our DFT code", "known_error": "In our tests on over 100 crystals, our DFT code's and VASP's mean charges of an element differed by 0.01 e in the median, and by about 0.3 e at most, in perchlorates, where our DFT code's match a calculation with all the electrons."}, "notes": ["Sites are numbered by element in the order of the structure's list, and are given only where an element's atoms differ by 0.05 e or more.", "A Bader charge is not an oxidation state: in a salt it's usually smaller, and in an alloy it also counts how the atoms share the space.", "Our own script averages the atoms' charges, and gives any maximum of the density on a bond between two like atoms of a non-metal or metalloid to those atoms.", "Electrons between the atoms, as in an electride, count as an atom's unless the density has a maximum there."], "structure": {"cell": {"a": 9.416, "b": 5.782, "c": 9.994}, "sites": [["Mg", "2a", 0, 0, 0], ["Cu", "2a", 0, 0, 0.4976], ["Ag", "2b", 0.5, 0, 0.3339], ["Ag", "2b", 0.5, 0, 0.833], ["Ag", "4c", 0.2441, 0, 0.6641], ["Ag", "4c", 0.2511, 0, 0.1657], ["Ag", "4d", 0, 0.2481, 0.249], ["Ag", "4e", 0.5, 0.2488, 0.5826], ["Ag", "8f", 0.2446, 0.2481, 0.4171]], "relaxed_in": "r²SCAN", "starting_structure": "a calculated one from the Alexandria database"}, "values": {"mean_charges_e": {"Mg": 1.56, "Cu": -0.11, "Ag": -0.1}, "charges_of_unlike_sites_e": {"Ag1": -0.02, "Ag2": -0.01, "Ag3": -0.01, "Ag4": -0.12, "Ag5": -0.28, "Ag6": -0.01, "Ag7": -0.15}, "mean_basin_volumes_Å3": {"Mg": 6.1, "Cu": 15.5, "Ag": 17.9}}, "ground_state": {"method": "r²SCAN", "program": "our DFT code", "energy_above_hull_meV_per_atom": 30, "magnetic_order": "none"}, "run_times": {"this_property": ["Our DFT code, r²SCAN single point with Bader charges (16 atoms, 768 k-points): 55 s on 16 vCPUs (AMD EPYC)."]}}